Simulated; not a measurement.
{"formula": "LaHPo", "space_group": "P-6m2", "property": "point defect", "of": {"defect": "interstitial Po"}, "method": {"name": "HSE06 supercell at one k-point, with the atoms held where r²SCAN left them after a search in PBEsol, and corrected for its size", "program": "VASP 6.6.1, with our DFT code for the band gap and the permittivities, and pydefect 0.10.1 for the correction", "known_error": "This sort of defect wasn't checked systematically, but donors' levels deeper than 0.1 eV were 0.3 eV from measured ones on average, and anion vacancies' 0.5 eV."}, "notes": ["Charges from +4 to −2 were calculated, in a supercell of 48 atoms whose images lie 11.4 Å apart. There, at one mean-value k-point, away from Γ, VASP relaxed 32 defect structures with PBEsol, and then, with r²SCAN, the best at each charge that the defect held. A relaxation stops, often at its first step in the second functional, once it is predicted to gain under 4 meV more in the first or 8 meV in the second, and that gain is counted. One that runs out of steps may have up to 50 meV left. The size correction (after Kumagai and Oba) uses a static permittivity of 14.4 to 16.9 by axis.", "The remaining notes are on the crystal's structure and ground state.", "Nearly all the compounds of Po from which the hull is built are copies of like elements' compounds, so a missing competing phase is likelier than usual.", "Without spin–orbit coupling, the gap in r²SCAN of a compound of Pb, Bi or Po can be far wider than the real one, as it is in PbTe and Bi₂Te₃.", "With spin–orbit coupling a gap in r²SCAN is usually too narrow, so it needn't be nearer the real one than the gap without."], "caution": "Some of these results are doubtful; see the notes after them.", "values": {"host_band_gap_eV": 2.23, "stable_charges": [4, 2, 1, 0, -1, -2], "further_charges_may_be_stable": true, "transition_levels": [{"charges": "+4/+2", "above_valence_band_eV": 0.17, "below_conduction_band_eV": 2.06}, {"charges": "+2/+1", "above_valence_band_eV": 0.92, "below_conduction_band_eV": 1.31}, {"charges": "+1/0", "above_valence_band_eV": 1.11, "below_conduction_band_eV": 1.12}, {"charges": "0/-1", "above_valence_band_eV": 1.71, "below_conduction_band_eV": 0.52}, {"charges": "-1/-2", "above_valence_band_eV": 2.09, "below_conduction_band_eV": 0.15}]}, "structure": {"cell": {"a": 4.294, "c": 4.568}, "sites": [["La", "1a", 0, 0, 0], ["H", "1c", "1/3", "2/3", 0], ["Po", "1f", "2/3", "1/3", 0.5]], "relaxed_in": "r²SCAN", "starting_structure": "a guess, made by putting other elements into another crystal's structure, with its cell estimated from like compounds, by learned potentials and a fit to DFT's volumes"}, "ground_state": {"method": "r²SCAN", "program": "our DFT code", "energy_above_hull_meV_per_atom": 0, "magnetic_order": "none"}, "notes_on_the_results": {"notes": ["VASP then ran HSE06 on seven of the defect's structures and on the perfect cell, with the atoms held. Those are the states that were stable in r²SCAN or might become so, and the hybrid hasn't tested any other charge. The valence-band top is the perfect cell's highest level, moved by r²SCAN's step from its k-point to the true top, and the gap of 2.2 eV is HSE06's by our DFT code. These values leave out spin–orbit coupling, which narrows the ground state's gap by 0.59 eV.", "As the Fermi level rises through the gap, the defect's charge goes from +4 to +2, then +1, then 0, then −1, then −2. (+4/+2) lies 0.17 eV above the valence-band top and 2.06 eV below the conduction-band bottom. It takes more than one electron at once, but there the charge +3 lies 0.03 eV higher, so near that a negative U isn't shown. (+2/+1) lies 0.92 eV above the valence-band top and 1.31 eV below the conduction-band bottom. (+1/0) lies 1.11 eV above the valence-band top and 1.12 eV below the conduction-band bottom. (0/−1) lies 1.71 eV above the valence-band top and 0.52 eV below the conduction-band bottom. (−1/−2) lies 2.09 eV above the valence-band top and 0.15 eV below the conduction-band bottom.", "Counting from the valence-band top, the study from r²SCAN's energies, in the same gap, has (+4/+2) at 0.22 eV; (+2/+1) at 0.91 eV; (+1/0) at 1.09 eV; (0/−1) at 1.69 eV; (−1/−2) at 2.07 eV.", "At a charge of −2, it has 1 H at 2.69 Å, 3 La at 2.89 Å and 6 Po at 3.39 to 3.75 Å, and one H atom has moved 2.6 Å away from it. At a charge of −1, with one unpaired electron and 48% of the atoms' spin on one Po, it has 1 H at 2.82 Å, 3 La at 2.94 to 2.98 Å and 6 Po at 3.42 to 3.50 Å, and one H atom has moved 2.9 Å away from it. At a charge of 0, it has 2 Po at 2.79 to 3.18 Å, 2 H at 2.81 to 2.84 Å and 4 La at 3.10 to 3.38 Å, and one Po atom has moved 1.5 Å away from it. At a charge of +1, with one unpaired electron and 48% of the atoms' spin on one Po, it has 3 La at 2.96 Å, 1 H at 3.22 Å and 6 Po at 3.41 to 3.55 Å, and one H atom has moved 3.3 Å away from it. At a charge of +2, it has 3 La at 2.98 Å, 1 H at 3.20 Å and 6 Po at 3.30 to 3.55 Å, and one H atom has moved 3.2 Å away from it.", "Much of the conduction-band bottom lies on La, whose 4f levels r²SCAN misplaces, so the defect's levels are less sure than usual. That near the valence-band top, and at so high a charge, (+4/+2) may not lie in the gap at all, given the error of the correction for the cell's size. That near the conduction-band bottom, and at so high a charge, (−1/−2) may not lie in the gap at all, given the error of the correction for the cell's size. The search stops at a charge of +4, though the defect has more electrons to lose. So a level may be missing where the Fermi level is low.", "Each charge's spin was chosen at a k-point that splits degenerate levels, and in PBEsol unless another came close there, so a higher one may be the true one. Only its likeliest places were calculated, so a lower one may have been missed. At a charge of −2, −1, +1 and +2 it has pushed one H so far that it may have taken that atom's site, and left that atom as the interstitial. The two may then cost less apart. Only the nearest neighbours are listed, so longer bonds may be left out.", "The charge +1 is stable by only 0.10 eV, which is within this method's error, so it may not be stable at all."]}, "run_times": {"this_property": ["Our DFT code, r²SCAN single point (3 atoms, 135 k-points): 2 s on 4 vCPUs (Intel Xeon).", "Our DFT code, HSE06 single point with band energies (3 atoms, 135 k-points, bands at 4 k-points): 14 s on 16 vCPUs (AMD EPYC).", "Our DFT code, r²SCAN single point with band energies (3 atoms, 7×7×7 k-mesh, bands at 4 k-points): 3 s on 4 vCPUs (AMD EPYC).", "Our DFT code, r²SCAN DFPT Γ-point phonons, permittivity and Born charges with their ground state (3 atoms, 294 k-points, 384-point k-mesh for the field's response in a reduced basis, 1,440-point k-mesh for the sum of the electric susceptibility): 73 s on 4 vCPUs (AMD EPYC).", "pydefect, finite-size charge corrections, 36 runs: 2 to 3 s each on 4 vCPUs, summing to 88 s.", "Its runs, timed or not, include those on the perfect crystal, and the semilocal search for the defect's structures."]}}